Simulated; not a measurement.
{"formula": "Nd2WO6", "space_group": "P2_12_12_1", "property": "relaxed structure and formation energy", "method": {"name": "r²SCAN", "program": "our DFT code", "known_error": "On compounds of trivalent lanthanides with 4f in the core in our tests, it missed measured volumes by 1.5% and five formation enthalpies by 0.1 eV per atom on average. Its competing phases and elements may have used any of our builds. Put on one zero, their energies agreed within 0.13 meV per atom in nine of ten, but about one magnetic run in fifty ended in another state."}, "notes": ["A learned potential took the relaxation's first steps, and DFT finished it. No distortion of lower symmetry was looked for, except any that an order of spins or orbitals brings, so the crystal may be unstable against one.", "The values with spin–orbit coupling rest on a further run, with no atom moved. All the others leave it out. In our tests on six compounds, our DFT code and VASP differed by 0.01 eV per atom on average in the coupling's effect on the formation energy.", "The hull is built from a list of measured and predicted phases of these elements, in the same method. Most of those were relaxed by a learned potential and then loosely by DFT, which in a few left the potential's cell as it was.", "A label such as Nd1 counts that element's sites, in the structure's order.", "The formation energy is relative to double hcp Nd, bcc W and O₂ molecules.", "Nd is calculated as trivalent, with its 4f electrons held in the core, so their moment and levels are left out. Its PAW file is pslibrary's, regenerated with an added f projector that was set by agreement with VASP.", "Holding 4f in the core leaves false steps in formation energy from one lanthanide to the next. In our tests against measurement, and relative to La₂O₃, the sesquioxides in plain r²SCAN are bound too weakly by 0.4 eV for each Pr, 0.25 for Nd and 0.1 for Sm, and too strongly by up to 0.1 for Tb to Er and 0.2 for Tm. Gd's and Lu's, with 4f in the valence, are 0.15 and 0.2 too weak on that scale. The steps are smaller in alloys. The energy above the hull mostly cancels these steps. A frozen 4f shell overstates the lanthanides' contraction. In our r²SCAN tests against measured cells, insulators' volumes were typically 2% too large with Pr or Nd and 1 to 2% too small with Dy to Tm, against 0.5% too large with Y, La or Lu.", "The gap in r²SCAN is usually too narrow, but the 4f levels that are left out, above all Pr's and Tb's, can really lie inside a wide gap, and make the real one narrower still.", "Its values with spin–orbit coupling are our DFT code's without it, plus the changes that VASP finds in r²SCAN, since our DFT code can't add it with our PAW files that hold 4f electrons in the core."], "structure": {"cell": {"a": 5.394, "b": 9.315, "c": 10.202}, "sites": [["Nd", "4a", 0.0253, 0.104, 0.4626], ["Nd", "4a", 0.0301, 0.2191, 0.8693], ["W", "4a", 0.0423, 0.4957, 0.3513], ["O", "4a", 0.066, 0.8505, 0.0244], ["O", "4a", 0.1708, 0.9504, 0.2848], ["O", "4a", 0.1842, 0.636, 0.241], ["O", "4a", 0.1939, 0.6355, 0.8219], ["O", "4a", 0.2195, 0.1098, 0.0642], ["O", "4a", 0.2476, 0.4102, 0.9897]], "relaxed_in": "r²SCAN", "before_relaxation": {"source": "a calculated one from the Materials Project", "space_group": "P2_12_12_1", "cell": {"a": 5.396, "b": 9.317, "c": 10.2}, "sites": [["Nd", "4a", 0.0249, 0.1041, 0.4627], ["Nd", "4a", 0.0307, 0.219, 0.8691], ["W", "4a", 0.0421, 0.4959, 0.3513], ["O", "4a", 0.0674, 0.8502, 0.0246], ["O", "4a", 0.1705, 0.9502, 0.2861], ["O", "4a", 0.1846, 0.6368, 0.2405], ["O", "4a", 0.1924, 0.6357, 0.8217], ["O", "4a", 0.2204, 0.1103, 0.0647], ["O", "4a", 0.2479, 0.4103, 0.9901]]}}, "values": {"formation_energy_eV_per_atom": -3.223, "energy_above_hull_meV_per_atom": 0, "band_gap_eV": 3.8, "gap_is_direct": true, "least_direct_gap_eV": 3.8, "density_g_per_cm3": 7.36, "volume_Å3_per_atom": 14.24, "magnetic_order_without_4f_moments": "none", "formation_energy_with_spin_orbit_eV_per_atom": -3.203, "band_gap_with_spin_orbit_eV": 3.71, "least_direct_gap_with_spin_orbit_eV": 3.71, "dimensions_of_bonding": 3, "is_polar": false, "nearest_neighbours_Å": {"W–O": 1.85, "Nd–O": 2.33}, "neighbours": {"Nd1 and Nd2": "7 O at 2.33 to 2.63 Å [more O from 3.20 Å]", "W": "6 O at 1.85 to 2.01 Å [WO₆ octahedron, angles 82 to 102°]", "O1, O2, O3 and O4": "1 W at 1.85 to 1.94 Å and 2 Nd at 2.33 to 2.51 Å", "O5 and O6": "1 W at 1.97 to 2.01 Å and 3 Nd at 2.38 to 2.63 Å"}, "shortest_distances_of_other_pairs_Å": {"Nd–W": 3.35, "Nd–Nd": 3.84}, "lowest_mixture_of_other_formulas": [{"formula": "Nd2W2O9", "space_group": "P2_1/c", "share_of_atoms": 0.578, "formation_energy_eV_per_atom": -2.993, "structure_is_from": "the Materials Project"}, {"formula": "Nd6WO12", "space_group": "R-3", "share_of_atoms": 0.422, "formation_energy_eV_per_atom": -3.442, "structure_is_by_analogy": true}], "energy_above_that_mixture_meV_per_atom": -40}, "measured": ["Measured on Nd2WO6 (monoclinic, scheelite-related, C2/c): density 7.55 g/cm³ (single crystal, X-ray density, X-ray diffraction).", "Measured on Nd2WO6 (C2/c): formation enthalpy -2831 kJ/mol.", "Measured on Nd2WO6 (C2/c): formation enthalpy -3.26 eV/atom.", "Measured on Nd2WO6 (C2/c): volume 13.86 Å³/atom (diffraction)."], "notes_on_the_results": {"notes": ["Through its 7 O, Nd1 shares edges with 2 Nd and 3 W, and corners with 5 Nd and 1 W. Through its 7 O, Nd2 shares edges with 4 Nd and 2 W, and corners with 3 Nd and 3 W. Through its 6 O, W shares edges with 5 Nd, and corners with 4 Nd.", "Another structure of this formula, one from the Materials Project in space group C2/c, lies 3 meV per atom below the crystal, which counts as a tie, and its volume is about 2% smaller.", "The relaxed crystal is itself among the listed phases, one from the Materials Project, and the Materials Project or the COD lists a sample in its space group.", "No moments survive from a start with parallel spins.", "The band gap is direct, at the zone-boundary point k = (0, 0.5, 0.5). The conduction bands are as low at a point near k = (0, 0.17, 0), to within 0.01 eV. Here k is in the reciprocal axes of the conventional cell.", "In VASP's r²SCAN, the gap with spin–orbit coupling is 3.71 eV, against 3.80 eV without it."]}, "run_times": {"relaxation_and_ground_state": ["The learned potential PET-OMat, first guess at the structure, which DFT may not use (36 atoms): 11 s on 4 vCPUs (AMD EPYC).", "Our DFT code, r²SCAN single point, 2 runs (36 atoms): 24 s (24 k-points, spin-polarised) and 33 s (90 k-points) on 16 vCPUs (AMD EPYC).", "Our DFT code, r²SCAN relaxation (36 atoms, 24 k-points, 7 steps): 26 s on 16 vCPUs (Intel Xeon).", "Our DFT code, r²SCAN single point with band energies, 2 runs (36 atoms, 24 k-points): 33 s (bands at 16 k-points) and 47 s (bands at 59 k-points) on 16 vCPUs (AMD EPYC)."]}}